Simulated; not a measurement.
{"formula": "SrNi4Sn2", "space_group": "I4/mcm", "property": "electron–phonon coupling and superconductivity", "method": {"name": "An attempt at harmonic phonons and their coupling to the electrons by linear response in PBEsol, with spin–orbit coupling", "program": "dft", "known_error": "In our tests on 11 heavy superconductors it gave 0.4 to 3.4 times the measured transition temperatures, and typically 0.8 times."}, "notes": ["The second relaxation has no spin–orbit coupling.", "It's in PBEsol since we don't run r²SCAN's linear response with spin–orbit coupling."], "values": {"electron_phonon_coupling_lambda": null, "superconducting_temperature_K": null}, "structure": {"cell": {"a": 7.839, "c": 7.718}, "sites": [["Sr", "4a", 0, 0, 0.25], ["Ni", "16l", 0.1345, 0.6345, 0.1615], ["Sn", "8h", 0.3392, 0.8392, 0]], "relaxed_in": "r²SCAN", "starting_structure": "a calculated one from the Materials Project"}, "ground_state": {"method": "r²SCAN", "program": "dft", "energy_above_hull_meV_per_atom": 17, "magnetic_order": "none"}, "notes_on_the_results": {"notes": ["No value is given. In PBEsol it has an imaginary harmonic phonon, of 4.5i meV at q = (1, 0, 0) in the reciprocal axes of the cell that is given. The crystal may distort, or be held by its atoms' own motion, or the functional may be wrong. A mode this small can also come from too few k-points. In that phonon, Ni has 74% of the atoms' mean square displacement and Sn 26%. That displacement is 99% in the plane of a and b. Of the mean square motion between Ni and its nearest neighbours (Ni and Sn), nearly all is across the bonds. For the linear response, the crystal was first relaxed again in PBEsol, where its volume is 1.9% smaller."]}, "run_times": {"this_property": ["PBEsol single point, 2 runs (14 atoms): 10 s (32 k-points) and 32 s (8×8×8 k-mesh) on 4 vCPUs (Intel Xeon).", "PBEsol relaxation (14 atoms, 192 k-points, 5 steps): 32 s on 4 vCPUs (Intel Xeon).", "PBEsol+SOC DFPT electron–phonon coupling with its ground state, Boltzmann resistivity and Eliashberg equations, stopped early after an imaginary phonon (14 atoms, 4×4×4 k-mesh, 2×2×2 q-mesh): 9.4 min on 60 vCPUs (Intel Xeon).", "Together these used 9.5 vCPU-hours."]}}